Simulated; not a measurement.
{"material": "Pd on InP(110)", "family": "semiconductors under one contact", "design": {"semiconductor": "InP", "face": "(110)", "contact": "Pd"}, "name": "Pd on InP(110)", "semiconductor": "InP", "semiconductor_face": "(110)", "contact": "Pd", "contact_structure": "fcc", "contact_space_group": "Fm-3m", "spin": "none, so any magnetic order is left out", "terminating_element": null, "segregated_element": null, "method": "Periodic cells of alternating semiconductor and contact, each with two interfaces and its own orientation of the contact, which takes the strain. The learned potential PET-MAD chose each cell's endings and arrangement. Our DFT code then relaxed all but the semiconductor's middle in r²SCAN (PAW, 480 eV). A barrier joins r²SCAN's Fermi level to the bulk's HSE06 band edges through the electrostatic potential in that middle, with spin–orbit coupling in the valence edge. It and the interface energy are means of the cell's two interfaces. The interface energy is against the bulk semiconductor and the strained contact, whose strain energy is the learned potential's, at the chemical potentials given, which are in the middle of any range that is left free, and against the pure element for any added atoms. That with no reservoir has each cell at the potentials that favour it least, of those that the two crystals allow. A relaxation has settled once its forces are under 0.12 eV/Å and the next step promises under 0.03 eV, or once they are under 0.35 eV/Å and two steps have gained under 0.03 eV.", "check_against_measurements": {"summary": "The calculated electron barriers were compared with 84 published values, for cleanly laid metals and a few silicides on 16 semiconductors, and their difference between two semiconductors under one contact was 0.42 eV off (root mean square), or 0.38 eV without two partly finished cases. Diamond, SiC, GaN and ZnO were then set aside, as their barriers had been 0.6 to 1.2 eV off in separate checks of changing the contact, and on the other eleven it was 0.30 eV off, against 0.58 eV for predicting none, with barriers that were 0.16 eV too low on average, and nearly 0.4 eV on ZnS, ZnTe and CdTe. The difference between two contacts on one III–V crystal was worse than predicting none, and so was that between two nitrides or other such compounds on Si or Ge. On Ge, counting a later comparison, six of the seven contacts that were calculated under 0.35 eV measure 0.49 to 0.60. The ordered alloys, InAs, GaSb, AlSb, AlP, BP, BAs, BeTe, CdSe, the polar faces of CdS, compound contacts on any of these but Si and Ge, hole barriers, interface energies and the effect of changing the face are unchecked.", "properties": {"electron barrier": {"bar": "missed, with an error in a change of 0.42 eV, against a bar of 0.40 and 1.50 for predicting no change, once two partly finished cases are counted", "least_change_taken_as_resolved": "0.45 eV"}}, "failed": {"a barrier's change between two contacts on one III–V crystal": "an error in a change of 0.22 eV, against a bar of 0.40 and 0.17 for predicting no change", "a barrier's change between two nitrides or other such compounds on Si or Ge": "an error in a change of 0.36 eV, against a bar of 0.40 and 0.26 for predicting no change"}}, "notes": ["every interface is clean and at 0 K; the search lets the outer 3 to 4 Å of each crystal mix, which for a reactive metal can take up most or all of the contact, as that may be only 11 Å thick", "the search is short and can miss the lowest arrangement, and the barriers have no image lowering or band bending", "the k-mesh is shifted to leave out the zone's centre, so states at a band's very edge aren't sampled; a negative barrier means that the Fermi level lies in the band, and its size is rough", "VASP supplied the band edges' small steps from the k-mesh to the true extrema, and the spin–orbit shift"], "caution": "Some of these results are doubtful; see the notes after them.", "electron_barrier_eV": 0.4, "hole_barrier_eV": 0.94, "hse06_band_gap_eV": 1.34, "interface_energy_J_per_m2": -1.95, "interface_energy_with_no_reservoir_J_per_m2": -1.89, "values_are": "means over the cells", "cells_without_a_result": 0, "barrier_standard_error_eV": 0.07, "barrier_standard_error_is": "from the 0.14 eV by which such a contact's cells usually scatter", "chemical_potentials_against_the_elements_eV": {"In": -0.38, "P": -0.38, "Pd": 0.0}, "cells": [{"contact_face": "(110)", "contact_strains_percent": [0.7, 0.7], "area_angstrom2": 98.6, "formula": "In48P48Pd88", "electron_barrier_eV": 0.41, "hole_barrier_eV": 0.92, "interface_energy_J_per_m2": -1.98, "rough_electron_barriers_at_the_semiconductors_upper_and_lower_faces_from_the_field_in_its_middle_eV": [0.51, 0.32], "depth_of_the_deepest_atom_whose_bonding_differs_from_the_bulks_angstrom": 4.2, "k_mesh": [4, 2, 1], "largest_force_eV_per_angstrom": 0.071, "relaxation_settled": true, "thickest_mixed_layer_angstrom": 7.1, "contact_atoms": 88, "contact_atoms_over_3.6_angstrom_from_the_semiconductors": 9, "structure_from_the_learned_potential": {"lattice_angstrom": [[8.349, 0.0, 0.0], [0.0, 11.807, 0.0], [-4.66, 5.36, 36.16]], "species": ["P", "Pd", "In", "Pd", "Pd", "Pd", "Pd", "Pd", "Pd", "P", "P", "Pd", "Pd", "In", "In", "P", "Pd", "Pd", "Pd", "Pd", "Pd", "Pd", "In", "Pd", "Pd", "Pd", "Pd", "In", "Pd", "P", "In", "Pd", "P", "Pd", "Pd", "Pd", "In", "P", "Pd", "Pd", "In", "P", "Pd", "P", "In", "In", "P", "In", "P", "In", "P", "In", "In", "In", "In", "P", "P", "P", "P", "In", "In", "In", "In", "P", "P", "P", "P", "In", "In", "In", "In", "P", "P", "P", "P", "In", "In", "In", "In", "P", "P", "P", "P", "In", "In", "In", "In", "P", "P", "P", "P", "In", "In", "In", "In", "P", "P", "P", "P", "P", "P", "In", "P", "In", "In", "P", "In", "In", "Pd", "In", "Pd", "Pd", "P", "In", "Pd", "Pd", "Pd", "Pd", "Pd", "P", "Pd", "Pd", "P", "Pd", "In", "P", "In", "Pd", "Pd", "Pd", "Pd", "Pd", "In", "In", "P", "Pd", "Pd", "Pd", "P", "Pd", "P", "Pd", "Pd", "Pd", "Pd", "In", "Pd", "P", "Pd", "Pd", "Pd", "Pd", "Pd", "Pd", "Pd", "Pd", "Pd", "Pd", "Pd", "Pd", "Pd", "Pd", "Pd", "Pd", "Pd", "Pd", "Pd", "Pd", "Pd", "Pd", "Pd", "Pd", "Pd", "Pd", "Pd", "Pd", "Pd", "Pd", "Pd", "Pd", "Pd", "Pd", "Pd", "Pd"], "cartesian_positions_angstrom": [[4.723, 4.59, -16.016], [2.535, 0.287, -14.813], [6.211, 1.488, -14.751], [7.777, 7.886, -14.716], [3.588, 9.356, -14.576], [0.327, 5.381, -14.464], [6.596, 10.463, -14.455], [1.063, 2.542, -14.267], [4.221, 6.516, -14.537], [5.633, 8.288, -13.966], [1.548, 8.505, -13.971], [6.018, 4.183, -14.091], [3.803, 2.414, -13.624], [0.422, 11.366, -13.377], [4.434, 11.589, -13.021], [8.127, 3.882, -12.949], [6.153, 6.661, -12.402], [7.824, 1.747, -12.052], [2.022, 6.718, -12.569], [8.308, 8.82, -12.181], [5.565, 9.4, -11.95], [2.598, 9.673, -11.958], [3.976, 4.817, -12.415], [2.201, 0.824, -11.812], [1.661, 3.794, -11.608], [6.477, 4.113, -11.355], [4.235, 2.458, -10.933], [3.956, 7.472, -10.792], [7.612, 11.123, -10.656], [6.205, 1.217, -10.512], [8.34, 6.433, -10.832], [4.537, 11.46, -10.265], [1.727, 10.965, -10.213], [5.998, 6.079, -9.391], [0.797, 1.296, -9.432], [0.494, 9.195, -9.159], [6.073, 9.291, -9.25], [5.262, 3.84, -9.266], [2.11, 6.087, -9.153], [0.003, 4.109, -9.292], [2.566, 3.356, -8.997], [6.877, 2.379, -8.757], [3.203, 9.484, -9.002], [1.98, 7.951, -7.657], [8.36, 11.41, -7.494], [4.11, 11.626, -7.482], [6.241, 7.436, -7.358], [0.02, 5.935, -7.326], [2.105, 1.402, -7.302], [4.076, 5.969, -7.299], [6.31, 1.187, -7.042], [2.087, 2.952, -5.218], [2.087, 8.855, -5.218], [6.262, 2.952, -5.218], [6.262, 8.855, -5.218], [0.0, 10.331, -5.218], [0.0, 4.428, -5.218], [4.174, 10.331, -5.218], [4.174, 4.428, -5.218], [4.174, 5.904, -3.131], [4.174, 0.0, -3.131], [0.0, 5.904, -3.131], [0.0, 0.0, -3.131], [2.087, 1.476, -3.131], [2.087, 7.38, -3.131], [6.262, 1.476, -3.131], [6.262, 7.38, -3.131], [6.262, 8.855, -1.044], [6.262, 2.952, -1.044], [2.087, 8.855, -1.044], [2.087, 2.952, -1.044], [4.174, 4.428, -1.044], [4.174, 10.331, -1.044], [0.0, 4.428, -1.044], [0.0, 10.331, -1.044], [0.0, 0.0, 1.044], [0.0, 5.904, 1.044], [4.174, 0.0, 1.044], [4.174, 5.904, 1.044], [6.262, 7.38, 1.044], [6.262, 1.476, 1.044], [2.087, 7.38, 1.044], [2.087, 1.476, 1.044], [2.087, 2.952, 3.131], [2.087, 8.855, 3.131], [6.262, 2.952, 3.131], [6.262, 8.855, 3.131], [0.0, 10.331, 3.131], [0.0, 4.428, 3.131], [4.174, 10.331, 3.131], [4.174, 4.428, 3.131], [4.174, 5.904, 5.218], [4.174, 0.0, 5.218], [0.0, 5.904, 5.218], [0.0, 0.0, 5.218], [2.087, 1.476, 5.218], [2.087, 7.38, 5.218], [6.262, 1.476, 5.218], [6.262, 7.38, 5.218], [8.363, 10.522, 7.426], [0.046, 4.405, 7.276], [6.289, 8.976, 7.194], [4.256, 4.54, 7.382], [2.21, 3.076, 7.206], [1.942, 8.748, 7.296], [4.102, 10.355, 7.456], [6.253, 2.989, 7.308], [2.366, 6.92, 9.884], [4.114, 12.074, 9.091], [6.801, 0.297, 8.887], [0.101, 6.092, 8.804], [4.479, 5.221, 9.607], [2.248, 1.6, 9.349], [6.211, 7.28, 9.649], [3.2, 9.447, 9.567], [0.09, 8.814, 9.424], [0.0, 2.364, 9.39], [5.737, 10.056, 10.414], [5.604, 2.558, 10.105], [3.763, 3.534, 11.167], [1.106, 11.392, 9.732], [1.808, 4.287, 10.311], [-0.46, 10.391, 11.188], [4.404, 7.638, 11.527], [7.334, 4.577, 10.697], [3.712, 9.82, 11.818], [4.897, 0.552, 11.757], [1.48, 9.133, 11.95], [1.899, 1.712, 11.616], [7.08, 8.486, 12.235], [5.224, 5.031, 12.291], [0.541, 6.438, 11.867], [-0.776, 1.966, 12.201], [1.781, 4.522, 13.281], [5.405, 7.153, 13.572], [0.116, 11.434, 13.142], [3.039, 11.392, 13.377], [3.381, 8.527, 13.986], [1.288, 7.611, 13.747], [3.846, 2.677, 13.346], [5.338, 3.576, 14.85], [5.84, 0.76, 14.256], [7.562, 7.025, 14.457], [0.983, 2.094, 14.331], [-0.858, 4.253, 13.628], [6.641, 9.926, 14.59], [3.958, 5.63, 14.578], [1.659, 11.85, 15.141], [2.356, 3.951, 15.896], [7.099, 2.613, 15.908], [3.439, 1.39, 15.722], [1.632, 6.627, 15.752], [6.263, 5.293, 16.02], [1.024, 9.462, 15.207], [5.304, 7.882, 15.828], [-0.414, 11.804, 16.023], [4.358, 10.569, 15.759], [0.171, 4.649, 17.258], [4.721, 3.341, 17.154], [1.033, 2.022, 17.254], [7.601, 7.269, 17.204], [3.847, 5.952, 17.33], [6.537, 9.827, 17.372], [3.091, 8.59, 17.117], [5.632, 12.512, 17.294], [2.134, 11.281, 17.242], [6.125, 5.338, 18.702], [2.46, 4.024, 18.727], [6.975, 2.723, 18.684], [5.221, 7.891, 18.756], [1.586, 6.657, 18.553], [4.324, 10.629, 18.71], [0.734, 9.252, 18.152], [3.403, 1.476, 18.661], [-0.515, 11.799, 18.77], [3.743, 5.976, 20.164], [0.089, 4.868, 19.974], [4.744, 3.448, 20.334], [2.908, 8.671, 19.938], [7.696, 7.596, 19.887], [1.947, 11.282, 19.959], [6.233, 9.829, 20.514], [0.938, 2.086, 19.897], [5.607, 12.594, 20.266]]}, "structure_relaxed_in_r2scan": {"lattice_angstrom": [[8.349, 0.0, 0.0], [0.0, 11.807, 0.0], [-4.631, 5.294, 36.234]], "species": ["P", "Pd", "In", "Pd", "Pd", "Pd", "Pd", "Pd", "Pd", "P", "P", "Pd", "Pd", "In", "In", "P", "Pd", "Pd", "Pd", "Pd", "Pd", "Pd", "In", "Pd", "Pd", "Pd", "Pd", "In", "Pd", "P", "In", "Pd", "P", "Pd", "Pd", "Pd", "In", "P", "Pd", "Pd", "In", "P", "Pd", "P", "In", "In", "P", "In", "P", "In", "P", "In", "In", "In", "In", "P", "P", "P", "P", "In", "In", "In", "In", "P", "P", "P", "P", "In", "In", "In", "In", "P", "P", "P", "P", "In", "In", "In", "In", "P", "P", "P", "P", "In", "In", "In", "In", "P", "P", "P", "P", "In", "In", "In", "In", "P", "P", "P", "P", "P", "P", "In", "P", "In", "In", "P", "In", "In", "Pd", "In", "Pd", "Pd", "P", "In", "Pd", "Pd", "Pd", "Pd", "Pd", "P", "Pd", "Pd", "P", "Pd", "In", "P", "In", "Pd", "Pd", "Pd", "Pd", "Pd", "In", "In", "P", "Pd", "Pd", "Pd", "P", "Pd", "P", "Pd", "Pd", "Pd", "Pd", "In", "Pd", "P", "Pd", "Pd", "Pd", "Pd", "Pd", "Pd", "Pd", "Pd", "Pd", "Pd", "Pd", "Pd", "Pd", "Pd", "Pd", "Pd", "Pd", "Pd", "Pd", "Pd", "Pd", "Pd", "Pd", "Pd", "Pd", "Pd", "Pd", "Pd", "Pd", "Pd", "Pd", "Pd", "Pd", "Pd", "Pd", "Pd"], "cartesian_positions_angstrom": [[4.732, 4.575, -16.078], [2.502, 0.313, -14.818], [6.159, 1.483, -14.82], [7.766, 7.897, -14.728], [3.576, 9.353, -14.587], [0.349, 5.388, -14.516], [6.571, 10.47, -14.477], [1.057, 2.591, -14.321], [4.19, 6.529, -14.564], [5.622, 8.276, -13.993], [1.54, 8.464, -13.978], [6.003, 4.164, -14.132], [3.775, 2.409, -13.649], [0.388, 11.421, -13.408], [4.407, 11.597, -13.05], [8.098, 3.908, -13.002], [6.108, 6.658, -12.415], [7.843, 1.799, -12.035], [2.037, 6.708, -12.584], [8.308, 8.804, -12.181], [5.537, 9.383, -11.981], [2.592, 9.653, -11.952], [3.978, 4.81, -12.442], [2.17, 0.831, -11.815], [1.649, 3.822, -11.68], [6.462, 4.122, -11.385], [4.26, 2.43, -10.986], [3.956, 7.433, -10.766], [7.652, 11.128, -10.744], [6.209, 1.184, -10.526], [8.337, 6.381, -10.881], [4.488, 11.437, -10.3], [1.699, 10.965, -10.23], [6.024, 6.047, -9.379], [0.793, 1.266, -9.411], [0.46, 9.246, -9.094], [6.051, 9.353, -9.259], [5.248, 3.814, -9.307], [2.066, 6.119, -9.128], [0.002, 4.071, -9.312], [2.58, 3.371, -9.08], [6.842, 2.379, -8.771], [3.181, 9.458, -9.025], [1.91, 7.975, -7.646], [8.407, 11.438, -7.447], [4.116, 11.602, -7.518], [6.231, 7.478, -7.4], [-0.012, 5.934, -7.348], [2.134, 1.443, -7.317], [4.082, 5.937, -7.354], [6.316, 1.183, -7.05], [2.087, 2.952, -5.218], [2.087, 8.855, -5.218], [6.262, 2.952, -5.218], [6.262, 8.855, -5.218], [0.0, 10.331, -5.218], [0.0, 4.428, -5.218], [4.174, 10.331, -5.218], [4.174, 4.428, -5.218], [4.174, 5.904, -3.131], [4.174, 0.0, -3.131], [0.0, 5.904, -3.131], [0.0, 0.0, -3.131], [2.087, 1.476, -3.131], [2.087, 7.38, -3.131], [6.262, 1.476, -3.131], [6.262, 7.38, -3.131], [6.262, 8.855, -1.044], [6.262, 2.952, -1.044], [2.087, 8.855, -1.044], [2.087, 2.952, -1.044], [4.174, 4.428, -1.044], [4.174, 10.331, -1.044], [0.0, 4.428, -1.044], [0.0, 10.331, -1.044], [0.0, 0.0, 1.044], [0.0, 5.904, 1.044], [4.174, 0.0, 1.044], [4.174, 5.904, 1.044], [6.262, 7.38, 1.044], [6.262, 1.476, 1.044], [2.087, 7.38, 1.044], [2.087, 1.476, 1.044], [2.087, 2.952, 3.131], [2.087, 8.855, 3.131], [6.262, 2.952, 3.131], [6.262, 8.855, 3.131], [0.0, 10.331, 3.131], [0.0, 4.428, 3.131], [4.174, 10.331, 3.131], [4.174, 4.428, 3.131], [4.174, 5.904, 5.218], [4.174, 0.0, 5.218], [0.0, 5.904, 5.218], [0.0, 0.0, 5.218], [2.087, 1.476, 5.218], [2.087, 7.38, 5.218], [6.262, 1.476, 5.218], [6.262, 7.38, 5.218], [8.378, 10.532, 7.423], [0.074, 4.434, 7.261], [6.333, 8.937, 7.246], [4.297, 4.563, 7.38], [2.246, 3.118, 7.165], [1.954, 8.728, 7.313], [4.163, 10.328, 7.448], [6.315, 3.002, 7.329], [2.348, 6.946, 9.903], [4.074, 12.059, 9.087], [6.708, 0.328, 8.896], [0.083, 6.051, 8.89], [4.417, 5.203, 9.633], [2.166, 1.548, 9.188], [6.156, 7.234, 9.63], [3.124, 9.506, 9.588], [0.086, 8.771, 9.429], [-0.062, 2.34, 9.531], [5.718, 10.046, 10.408], [5.496, 2.592, 10.049], [3.681, 3.477, 11.216], [0.958, 11.419, 9.583], [1.747, 4.33, 10.412], [-0.452, 10.37, 11.159], [4.401, 7.627, 11.541], [7.283, 4.547, 10.761], [3.722, 9.821, 11.818], [4.848, 0.582, 11.736], [1.473, 9.12, 11.949], [2.034, 1.623, 11.481], [7.056, 8.533, 12.306], [5.129, 5.012, 12.269], [0.517, 6.443, 11.919], [-0.792, 1.93, 12.316], [1.732, 4.545, 13.373], [5.417, 7.079, 13.578], [0.127, 11.371, 13.153], [3.023, 11.378, 13.387], [3.404, 8.553, 13.969], [1.264, 7.675, 13.792], [3.802, 2.68, 13.415], [4.792, 3.459, 15.339], [5.806, 0.701, 14.22], [7.549, 6.993, 14.496], [0.962, 2.102, 14.392], [-0.857, 4.294, 13.638], [6.631, 9.913, 14.634], [3.896, 5.666, 14.577], [1.68, 11.851, 15.152], [2.444, 3.951, 15.982], [6.934, 2.637, 15.816], [3.485, 1.398, 15.847], [1.605, 6.662, 15.79], [6.162, 5.196, 15.984], [1.043, 9.471, 15.272], [5.293, 7.838, 15.828], [-0.42, 11.859, 16.001], [4.34, 10.572, 15.794], [0.134, 4.612, 17.228], [4.732, 3.332, 17.57], [0.993, 2.029, 17.284], [7.545, 7.187, 17.232], [3.848, 5.956, 17.378], [6.544, 9.809, 17.337], [3.094, 8.583, 17.152], [5.656, 12.487, 17.358], [2.095, 11.286, 17.269], [6.149, 5.336, 18.759], [2.401, 3.988, 18.811], [7.052, 2.683, 18.722], [5.222, 7.884, 18.768], [1.559, 6.607, 18.56], [4.312, 10.591, 18.73], [0.705, 9.188, 18.141], [3.348, 1.403, 18.749], [-0.498, 11.743, 18.793], [3.736, 5.94, 20.2], [0.077, 4.81, 20.022], [4.763, 3.414, 20.455], [2.906, 8.612, 19.95], [7.69, 7.563, 19.928], [1.943, 11.208, 20.009], [6.264, 9.831, 20.473], [0.953, 2.008, 19.968], [5.599, 12.59, 20.271]]}}, {"contact_face": "(100)", "contact_strains_percent": [6.8, 0.7], "area_angstrom2": 49.3, "formula": "In24P27Pd48", "electron_barrier_eV": 0.39, "hole_barrier_eV": 0.94, "interface_energy_J_per_m2": -2.07, "rough_electron_barriers_at_the_semiconductors_upper_and_lower_faces_from_the_field_in_its_middle_eV": [0.2, 0.59], "k_mesh": [4, 4, 1], "largest_force_eV_per_angstrom": 0.056, "relaxation_settled": true, "thickest_mixed_layer_angstrom": 6.3, "contact_atoms": 48, "contact_atoms_over_3.6_angstrom_from_the_semiconductors": 9, "structure_from_the_learned_potential": {"lattice_angstrom": [[0.0, 5.904, 0.0], [-8.349, 0.0, 0.0], [-1.535, -1.387, 39.538]], "species": ["P", "P", "In", "Pd", "Pd", "Pd", "Pd", "Pd", "P", "Pd", "Pd", "In", "Pd", "Pd", "Pd", "In", "P", "P", "Pd", "P", "P", "In", "In", "In", "In", "P", "P", "In", "In", "P", "P", "In", "In", "P", "P", "In", "In", "P", "P", "In", "In", "P", "P", "In", "In", "P", "P", "In", "P", "P", "In", "P", "In", "In", "P", "In", "Pd", "P", "Pd", "Pd", "In", "Pd", "Pd", "In", "Pd", "Pd", "Pd", "P", "Pd", "Pd", "P", "Pd", "Pd", "Pd", "P", "Pd", "Pd", "Pd", "Pd", "Pd", "Pd", "Pd", "Pd", "Pd", "Pd", "Pd", "Pd", "Pd", "Pd", "Pd", "Pd", "Pd", "Pd", "Pd", "Pd", "Pd", "Pd", "Pd", "Pd"], "cartesian_positions_angstrom": [[-2.848, 2.251, -15.164], [-6.094, 2.244, -14.802], [-0.216, 5.231, -13.784], [-0.047, 2.253, -13.757], [-6.071, 4.079, -13.352], [-2.593, 3.807, -13.394], [-2.755, 0.845, -13.272], [-5.786, 1.044, -12.873], [-4.259, 5.189, -12.479], [-8.032, 0.516, -11.339], [-7.763, 3.573, -11.238], [-1.7, 2.176, -11.248], [-4.291, 2.918, -11.321], [-2.517, 5.289, -10.754], [-5.533, 5.342, -10.542], [-6.242, 2.009, -9.778], [-0.345, 4.971, -9.68], [-4.032, 4.108, -9.246], [-1.892, 3.366, -8.886], [-2.071, 1.588, -7.361], [-6.254, 1.432, -7.298], [-0.043, 0.039, -7.277], [-4.116, 0.027, -7.292], [-2.087, 2.952, -5.218], [-6.262, 2.952, -5.218], [-4.174, 4.428, -5.218], [0.0, 4.428, -5.218], [0.0, 0.0, -3.131], [-4.174, 0.0, -3.131], [-2.087, 1.476, -3.131], [-6.262, 1.476, -3.131], [-6.262, 2.952, -1.044], [-2.087, 2.952, -1.044], [0.0, 4.428, -1.044], [-4.174, 4.428, -1.044], [-4.174, 0.0, 1.044], [0.0, 0.0, 1.044], [-6.262, 1.476, 1.044], [-2.087, 1.476, 1.044], [-2.087, 2.952, 3.131], [-6.262, 2.952, 3.131], [-4.174, 4.428, 3.131], [0.0, 4.428, 3.131], [0.0, 0.0, 5.218], [-4.174, 0.0, 5.218], [-2.087, 1.476, 5.218], [-6.262, 1.476, 5.218], [-6.281, 3.001, 7.251], [-4.147, 4.386, 7.271], [-0.044, 4.423, 7.31], [-2.078, 2.881, 7.383], [-6.265, 1.382, 9.235], [-4.072, 0.05, 9.257], [-0.055, 5.828, 9.416], [-2.107, 1.615, 9.645], [-6.384, 2.827, 11.284], [-6.305, 5.619, 11.331], [-4.074, 4.582, 11.464], [-3.268, 2.438, 11.583], [-0.707, 1.235, 11.763], [-0.748, 4.206, 11.881], [-2.812, 5.748, 13.059], [-4.997, 3.898, 13.487], [-5.137, 1.094, 13.649], [-7.582, 2.65, 13.684], [-7.545, 5.606, 13.832], [-2.166, 3.177, 13.979], [-1.106, 1.121, 14.19], [-3.197, 1.135, 15.584], [-1.114, 5.17, 15.747], [-7.37, 4.04, 15.64], [-5.51, 5.354, 15.902], [-5.811, 2.356, 15.953], [-0.48, 2.237, 16.124], [-3.187, 5.26, 17.104], [-1.79, 3.718, 18.056], [-7.341, 3.879, 17.916], [-4.567, 3.726, 18.014], [-1.749, 0.864, 18.093], [-7.301, 0.836, 17.928], [-4.582, 0.941, 18.04], [-0.312, 2.313, 19.876], [-5.968, 2.324, 19.922], [-3.2, 2.301, 19.969], [-0.317, 5.298, 19.869], [-5.951, 5.301, 19.9], [-3.206, 5.284, 19.916], [-7.326, 0.82, 21.818], [-4.578, 0.825, 21.875], [-1.742, 0.821, 21.721], [-7.301, 3.832, 21.762], [-4.602, 3.815, 21.782], [-1.738, 3.821, 21.632], [-6.008, 5.201, 23.941], [-3.069, 5.134, 23.665], [-0.404, 5.145, 23.668], [-5.996, 2.378, 23.818], [-3.039, 2.441, 23.589], [-0.411, 2.416, 23.584]]}, "structure_relaxed_in_r2scan": {"lattice_angstrom": [[0.0, 5.904, 0.0], [-8.349, 0.0, 0.0], [-1.566, -1.409, 39.539]], "species": ["P", "P", "In", "Pd", "Pd", "Pd", "Pd", "Pd", "P", "Pd", "Pd", "In", "Pd", "Pd", "Pd", "In", "P", "P", "Pd", "P", "P", "In", "In", "In", "In", "P", "P", "In", "In", "P", "P", "In", "In", "P", "P", "In", "In", "P", "P", "In", "In", "P", "P", "In", "In", "P", "P", "In", "P", "P", "In", "P", "In", "In", "P", "In", "Pd", "P", "Pd", "Pd", "In", "Pd", "Pd", "In", "Pd", "Pd", "Pd", "P", "Pd", "Pd", "P", "Pd", "Pd", "Pd", "P", "Pd", "Pd", "Pd", "Pd", "Pd", "Pd", "Pd", "Pd", "Pd", "Pd", "Pd", "Pd", "Pd", "Pd", "Pd", "Pd", "Pd", "Pd", "Pd", "Pd", "Pd", "Pd", "Pd", "Pd"], "cartesian_positions_angstrom": [[-2.792, 2.261, -15.231], [-6.074, 2.263, -14.884], [-0.178, 5.209, -13.807], [-0.047, 2.234, -13.806], [-6.039, 4.013, -13.342], [-2.587, 3.776, -13.402], [-2.7, 0.817, -13.336], [-5.774, 1.045, -12.965], [-4.238, 5.199, -12.554], [-8.019, 0.492, -11.346], [-7.767, 3.558, -11.252], [-1.698, 2.162, -11.27], [-4.294, 2.884, -11.284], [-2.491, 5.301, -10.786], [-5.494, 5.357, -10.64], [-6.27, 1.977, -9.773], [-0.334, 4.951, -9.672], [-4.019, 4.188, -9.253], [-1.907, 3.383, -8.903], [-2.086, 1.601, -7.359], [-6.27, 1.432, -7.292], [-0.065, 0.038, -7.274], [-4.123, 0.03, -7.278], [-2.087, 2.952, -5.218], [-6.262, 2.952, -5.218], [-4.174, 4.428, -5.218], [0.0, 4.428, -5.218], [0.0, 0.0, -3.131], [-4.174, 0.0, -3.131], [-2.087, 1.476, -3.131], [-6.262, 1.476, -3.131], [-6.262, 2.952, -1.044], [-2.087, 2.952, -1.044], [0.0, 4.428, -1.044], [-4.174, 4.428, -1.044], [-4.174, 0.0, 1.044], [0.0, 0.0, 1.044], [-6.262, 1.476, 1.044], [-2.087, 1.476, 1.044], [-2.087, 2.952, 3.131], [-6.262, 2.952, 3.131], [-4.174, 4.428, 3.131], [0.0, 4.428, 3.131], [0.0, 0.0, 5.218], [-4.174, 0.0, 5.218], [-2.087, 1.476, 5.218], [-6.262, 1.476, 5.218], [-6.276, 3.006, 7.248], [-4.142, 4.386, 7.271], [-0.04, 4.428, 7.308], [-2.069, 2.882, 7.383], [-6.242, 1.37, 9.21], [-4.042, 0.052, 9.258], [-0.046, 5.839, 9.413], [-2.09, 1.635, 9.654], [-6.335, 2.752, 11.323], [-6.368, 5.602, 11.38], [-4.128, 4.606, 11.46], [-3.265, 2.468, 11.578], [-0.709, 1.261, 11.75], [-0.732, 4.188, 11.883], [-2.804, 5.742, 13.058], [-4.987, 3.904, 13.498], [-5.152, 1.075, 13.687], [-7.579, 2.635, 13.732], [-7.582, 5.602, 13.85], [-2.158, 3.203, 14.023], [-1.137, 1.097, 14.218], [-3.188, 1.108, 15.566], [-1.054, 5.177, 15.822], [-7.351, 4.024, 15.686], [-5.533, 5.365, 15.928], [-5.787, 2.358, 15.98], [-0.505, 2.261, 16.139], [-3.181, 5.258, 17.141], [-1.798, 3.722, 18.12], [-7.327, 3.865, 17.94], [-4.544, 3.718, 18.036], [-1.787, 0.894, 18.099], [-7.29, 0.81, 17.893], [-4.554, 0.95, 18.032], [-0.294, 2.299, 19.865], [-5.97, 2.3, 19.916], [-3.213, 2.291, 19.989], [-0.3, 5.317, 19.864], [-5.957, 5.295, 19.892], [-3.211, 5.298, 19.925], [-7.319, 0.825, 21.802], [-4.577, 0.813, 21.862], [-1.725, 0.83, 21.69], [-7.299, 3.808, 21.746], [-4.606, 3.82, 21.754], [-1.725, 3.816, 21.579], [-6.004, 5.199, 23.924], [-3.056, 5.121, 23.622], [-0.396, 5.142, 23.626], [-5.986, 2.385, 23.842], [-3.046, 2.446, 23.555], [-0.413, 2.432, 23.582]]}}, {"contact_face": "(111)", "contact_strains_percent": [4.1, -2.4], "area_angstrom2": 73.9, "formula": "In43P42Pd63", "electron_barrier_eV": 0.41, "hole_barrier_eV": 0.93, "interface_energy_J_per_m2": -1.95, "rough_electron_barriers_at_the_semiconductors_upper_and_lower_faces_from_the_field_in_its_middle_eV": [0.53, 0.28], "k_mesh": [4, 4, 1], "largest_force_eV_per_angstrom": 0.055, "relaxation_settled": true, "thickest_mixed_layer_angstrom": 6.3, "contact_atoms": 63, "contact_atoms_over_3.6_angstrom_from_the_semiconductors": 4, "structure_from_the_learned_potential": {"lattice_angstrom": [[4.174, 5.904, 0.0], [-8.349, 5.904, 0.0], [0.82, 2.217, 40.308]], "species": ["P", "P", "Pd", "Pd", "Pd", "In", "Pd", "Pd", "Pd", "Pd", "Pd", "P", "Pd", "In", "Pd", "In", "Pd", "Pd", "Pd", "Pd", "Pd", "Pd", "Pd", "P", "P", "In", "In", "Pd", "Pd", "Pd", "P", "Pd", "Pd", "In", "P", "P", "In", "In", "In", "P", "In", "P", "In", "P", "P", "In", "In", "In", "In", "P", "P", "P", "In", "In", "In", "P", "P", "P", "In", "In", "In", "P", "P", "P", "In", "In", "In", "P", "P", "P", "In", "In", "In", "P", "P", "P", "In", "In", "In", "P", "P", "P", "In", "P", "P", "In", "P", "In", "In", "P", "In", "P", "In", "P", "In", "Pd", "P", "In", "In", "Pd", "Pd", "Pd", "P", "In", "Pd", "Pd", "Pd", "Pd", "P", "Pd", "In", "Pd", "In", "Pd", "P", "Pd", "Pd", "Pd", "Pd", "Pd", "Pd", "Pd", "Pd", "In", "P", "P", "Pd", "Pd", "Pd", "Pd", "Pd", "Pd", "Pd", "Pd", "Pd", "Pd", "Pd", "Pd", "Pd", "Pd", "Pd", "Pd", "Pd", "Pd", "Pd", "Pd", "Pd", "Pd"], "cartesian_positions_angstrom": [[-1.885, 4.972, -17.334], [-5.401, 4.287, -17.308], [0.708, 5.332, -16.874], [-5.974, 8.799, -16.791], [-3.273, 9.249, -16.829], [3.346, 5.503, -16.681], [-6.645, 6.186, -16.747], [-1.02, 7.528, -16.762], [-3.849, 6.509, -16.765], [-1.138, 2.525, -16.554], [-3.588, 3.855, -15.957], [1.106, 7.429, -15.755], [-1.298, 5.258, -15.068], [0.79, 3.211, -14.719], [-6.104, 4.374, -14.682], [-2.949, 7.644, -14.55], [-5.512, 7.026, -14.39], [-4.796, 9.738, -14.356], [0.121, 0.589, -14.187], [1.452, 5.76, -14.165], [-0.322, 7.853, -13.905], [-1.752, 2.685, -13.723], [-3.38, 5.117, -13.32], [-5.214, 3.853, -12.7], [-6.697, 6.858, -12.411], [-0.742, 5.533, -12.263], [2.783, 5.13, -11.977], [-2.225, 7.797, -11.873], [-5.006, 8.32, -11.827], [0.544, 2.953, -11.847], [-1.562, 1.793, -11.626], [-2.944, 10.572, -11.646], [-3.642, 2.814, -11.334], [-3.959, 6.069, -10.876], [-0.012, 4.571, -9.624], [-4.18, 10.465, -9.501], [2.091, 3.024, -9.432], [-2.216, 8.772, -9.408], [-1.938, 2.993, -9.201], [-4.206, 4.254, -9.184], [0.005, 5.874, -7.374], [-6.258, 7.425, -7.359], [-8.306, 5.904, -7.322], [-2.091, 7.349, -7.293], [2.112, 7.325, -7.25], [-4.194, 5.93, -7.233], [-2.087, 8.855, -5.218], [-6.262, 8.855, -5.218], [-2.087, 2.952, -5.218], [-4.174, 4.428, -5.218], [-4.174, 10.331, -5.218], [0.0, 4.428, -5.218], [-4.174, 5.904, -3.131], [-4.174, 11.807, -3.131], [0.0, 5.904, -3.131], [-2.087, 7.38, -3.131], [-6.262, 7.38, -3.131], [2.087, 7.38, -3.131], [-2.087, 8.855, -1.044], [-6.262, 8.855, -1.044], [-2.087, 2.952, -1.044], [-4.174, 4.428, -1.044], [-4.174, 10.331, -1.044], [0.0, 4.428, -1.044], [-4.174, 5.904, 1.044], [-8.349, 5.904, 1.044], [0.0, 5.904, 1.044], [-2.087, 7.38, 1.044], [-6.262, 7.38, 1.044], [2.087, 7.38, 1.044], [-2.087, 8.855, 3.131], [-6.262, 8.855, 3.131], [-2.087, 2.952, 3.131], [-4.174, 4.428, 3.131], [-4.174, 10.331, 3.131], [0.0, 4.428, 3.131], [-4.174, 5.904, 5.218], [-8.349, 5.904, 5.218], [0.0, 5.904, 5.218], [-2.087, 7.38, 5.218], [-6.262, 7.38, 5.218], [2.087, 7.38, 5.218], [-2.134, 3.006, 7.215], [0.009, 4.378, 7.253], [-4.161, 10.355, 7.313], [-2.104, 8.844, 7.337], [-4.221, 4.444, 7.341], [-6.225, 8.821, 7.38], [0.083, 0.214, 9.252], [2.001, 7.329, 9.211], [-0.095, 5.823, 9.338], [-2.148, 7.304, 9.396], [-4.193, 5.682, 9.601], [-6.109, 7.498, 9.612], [-2.294, 3.213, 10.96], [-5.392, 8.931, 11.359], [-4.121, 10.88, 11.587], [0.465, 4.222, 11.606], [-2.821, 7.742, 11.847], [0.772, 1.492, 11.989], [2.273, 6.235, 12.284], [-3.95, 4.854, 12.268], [-6.254, 5.403, 12.509], [0.081, 7.77, 13.195], [-1.409, 2.908, 13.5], [-4.746, 7.192, 13.639], [-4.756, 10.045, 13.761], [-1.977, 9.39, 13.853], [-2.259, 5.087, 14.023], [0.053, 5.282, 14.094], [1.222, 2.838, 14.403], [-7.118, 6.086, 14.569], [2.645, 6.358, 15.018], [-3.723, 3.666, 15.203], [-3.713, 8.592, 15.277], [-3.178, 6.31, 15.848], [-1.273, 4.252, 16.39], [0.354, 6.94, 16.291], [-1.859, 8.577, 16.61], [1.456, 4.418, 16.58], [-5.491, 7.996, 16.559], [-4.101, 10.494, 16.574], [0.066, 1.758, 16.663], [-5.611, 5.335, 16.682], [-1.514, 6.319, 17.552], [-3.005, 2.94, 17.308], [-2.178, 9.989, 18.968], [-2.948, 7.307, 18.961], [-3.66, 4.633, 18.698], [-8.145, 6.141, 18.918], [-4.802, 9.429, 18.954], [-5.556, 6.764, 18.965], [-1.578, 2.329, 18.889], [1.717, 5.636, 18.961], [0.995, 2.958, 18.947], [-0.193, 7.784, 18.907], [-0.924, 4.984, 19.207], [-3.613, 10.516, 21.231], [-4.338, 7.914, 21.219], [-5.045, 5.193, 21.147], [2.916, 6.726, 21.214], [2.062, 4.098, 21.278], [-6.994, 7.299, 21.241], [-3.112, 3.101, 21.085], [0.286, 6.228, 21.365], [-0.506, 3.439, 21.381], [-1.608, 8.482, 21.193], [-2.396, 5.747, 21.554]]}, "structure_relaxed_in_r2scan": {"lattice_angstrom": [[4.174, 5.904, 0.0], [-8.349, 5.904, 0.0], [0.827, 2.245, 40.314]], "species": ["P", "P", "Pd", "Pd", "Pd", "In", "Pd", "Pd", "Pd", "Pd", "Pd", "P", "Pd", "In", "Pd", "In", "Pd", "Pd", "Pd", "Pd", "Pd", "Pd", "Pd", "P", "P", "In", "In", "Pd", "Pd", "Pd", "P", "Pd", "Pd", "In", "P", "P", "In", "In", "In", "P", "In", "P", "In", "P", "P", "In", "In", "In", "In", "P", "P", "P", "In", "In", "In", "P", "P", "P", "In", "In", "In", "P", "P", "P", "In", "In", "In", "P", "P", "P", "In", "In", "In", "P", "P", "P", "In", "In", "In", "P", "P", "P", "In", "P", "P", "In", "P", "In", "In", "P", "In", "P", "In", "P", "In", "Pd", "P", "In", "In", "Pd", "Pd", "Pd", "P", "In", "Pd", "Pd", "Pd", "Pd", "P", "Pd", "In", "Pd", "In", "Pd", "P", "Pd", "Pd", "Pd", "Pd", "Pd", "Pd", "Pd", "Pd", "In", "P", "P", "Pd", "Pd", "Pd", "Pd", "Pd", "Pd", "Pd", "Pd", "Pd", "Pd", "Pd", "Pd", "Pd", "Pd", "Pd", "Pd", "Pd", "Pd", "Pd", "Pd", "Pd", "Pd"], "cartesian_positions_angstrom": [[-1.865, 4.98, -17.318], [-5.387, 4.249, -17.31], [0.736, 5.384, -16.884], [-5.987, 8.782, -16.805], [-3.272, 9.246, -16.866], [3.356, 5.484, -16.676], [-6.642, 6.154, -16.775], [-1.001, 7.538, -16.767], [-3.852, 6.519, -16.796], [-1.122, 2.503, -16.547], [-3.576, 3.869, -15.935], [1.114, 7.454, -15.734], [-1.275, 5.26, -15.069], [0.801, 3.219, -14.711], [-6.135, 4.332, -14.657], [-2.946, 7.633, -14.572], [-5.519, 6.994, -14.447], [-4.799, 9.725, -14.373], [0.128, 0.6, -14.175], [1.452, 5.773, -14.156], [-0.32, 7.856, -13.875], [-1.748, 2.684, -13.709], [-3.372, 5.123, -13.33], [-5.189, 3.844, -12.678], [-6.67, 6.857, -12.444], [-0.744, 5.521, -12.251], [2.801, 5.094, -11.991], [-2.267, 7.764, -11.89], [-5.013, 8.3, -11.822], [0.55, 2.942, -11.819], [-1.56, 1.744, -11.628], [-2.916, 10.578, -11.654], [-3.629, 2.771, -11.312], [-4.006, 6.001, -10.902], [-0.04, 4.584, -9.632], [-4.182, 10.461, -9.488], [2.079, 3.024, -9.441], [-2.231, 8.767, -9.426], [-1.961, 2.994, -9.194], [-4.234, 4.25, -9.134], [-0.007, 5.882, -7.377], [-6.263, 7.436, -7.356], [-8.306, 5.908, -7.326], [-2.098, 7.359, -7.298], [2.106, 7.323, -7.244], [-4.193, 5.943, -7.222], [-2.087, 8.855, -5.218], [-6.262, 8.855, -5.218], [-2.087, 2.952, -5.218], [-4.174, 4.428, -5.218], [-4.174, 10.331, -5.218], [0.0, 4.428, -5.218], [-4.174, 5.904, -3.131], [-4.174, 11.807, -3.131], [0.0, 5.904, -3.131], [-2.087, 7.38, -3.131], [-6.262, 7.38, -3.131], [2.087, 7.38, -3.131], [-2.087, 8.855, -1.044], [-6.262, 8.855, -1.044], [-2.087, 2.952, -1.044], [-4.174, 4.428, -1.044], [-4.174, 10.331, -1.044], [0.0, 4.428, -1.044], [-4.174, 5.904, 1.044], [-8.349, 5.904, 1.044], [0.0, 5.904, 1.044], [-2.087, 7.38, 1.044], [-6.262, 7.38, 1.044], [2.087, 7.38, 1.044], [-2.087, 8.855, 3.131], [-6.262, 8.855, 3.131], [-2.087, 2.952, 3.131], [-4.174, 4.428, 3.131], [-4.174, 10.331, 3.131], [0.0, 4.428, 3.131], [-4.174, 5.904, 5.218], [-8.349, 5.904, 5.218], [0.0, 5.904, 5.218], [-2.087, 7.38, 5.218], [-6.262, 7.38, 5.218], [2.087, 7.38, 5.218], [-2.16, 2.999, 7.216], [-0.013, 4.368, 7.24], [-4.18, 10.336, 7.294], [-2.115, 8.838, 7.334], [-4.241, 4.445, 7.336], [-6.252, 8.813, 7.386], [0.058, 0.203, 9.218], [1.972, 7.305, 9.194], [-0.147, 5.802, 9.341], [-2.194, 7.289, 9.381], [-4.237, 5.656, 9.627], [-6.154, 7.494, 9.622], [-2.256, 3.17, 10.978], [-5.338, 9.055, 11.256], [-4.048, 10.961, 11.611], [0.479, 4.255, 11.64], [-2.82, 7.75, 11.827], [0.885, 1.547, 11.971], [2.313, 6.216, 12.316], [-3.968, 4.816, 12.255], [-6.218, 5.407, 12.542], [0.108, 7.766, 13.225], [-1.403, 2.896, 13.522], [-4.72, 7.182, 13.64], [-4.742, 10.015, 13.759], [-1.994, 9.358, 13.854], [-2.292, 5.081, 13.994], [0.042, 5.288, 14.11], [1.208, 2.855, 14.442], [-7.113, 6.099, 14.571], [2.627, 6.314, 15.038], [-3.732, 3.688, 15.228], [-3.712, 8.612, 15.312], [-3.139, 6.333, 15.853], [-1.284, 4.249, 16.406], [0.353, 6.977, 16.294], [-1.857, 8.594, 16.633], [1.426, 4.44, 16.626], [-5.499, 8.03, 16.551], [-4.078, 10.526, 16.604], [0.032, 1.75, 16.672], [-5.587, 5.359, 16.686], [-1.49, 6.305, 17.573], [-2.984, 2.955, 17.335], [-2.158, 9.993, 18.967], [-2.895, 7.299, 18.996], [-3.646, 4.63, 18.713], [-8.126, 6.137, 18.943], [-4.787, 9.409, 18.947], [-5.519, 6.771, 18.949], [-1.58, 2.306, 18.923], [1.727, 5.617, 19.001], [0.994, 2.954, 18.942], [-0.165, 7.771, 18.916], [-0.928, 4.988, 19.246], [-3.61, 10.508, 21.23], [-4.332, 7.905, 21.226], [-5.043, 5.212, 21.141], [2.923, 6.731, 21.235], [2.068, 4.098, 21.277], [-6.989, 7.309, 21.223], [-3.108, 3.125, 21.085], [0.301, 6.255, 21.393], [-0.508, 3.456, 21.4], [-1.588, 8.487, 21.21], [-2.374, 5.765, 21.59]]}}, {"contact_face": "(111)", "contact_strains_percent": [0.7, -1.3], "area_angstrom2": 98.6, "formula": "In53P54Pd90", "electron_barrier_eV": 0.38, "hole_barrier_eV": 0.96, "interface_energy_J_per_m2": -1.81, "rough_electron_barriers_at_the_semiconductors_upper_and_lower_faces_from_the_field_in_its_middle_eV": [0.31, 0.44], "k_mesh": [4, 2, 1], "largest_force_eV_per_angstrom": 0.085, "relaxation_settled": true, "thickest_mixed_layer_angstrom": 7.7, "contact_atoms": 90, "contact_atoms_over_3.6_angstrom_from_the_semiconductors": 9, "structure_from_the_learned_potential": {"lattice_angstrom": [[-8.349, 0.0, 0.0], [-4.174, -11.807, 0.0], [0.213, -1.433, 39.649]], "species": ["P", "P", "In", "Pd", "Pd", "Pd", "Pd", "Pd", "Pd", "Pd", "Pd", "Pd", "Pd", "Pd", "Pd", "P", "P", "Pd", "P", "In", "Pd", "Pd", "In", "In", "Pd", "Pd", "Pd", "Pd", "In", "Pd", "Pd", "P", "In", "In", "Pd", "In", "In", "Pd", "Pd", "P", "P", "P", "Pd", "Pd", "Pd", "Pd", "Pd", "In", "P", "In", "P", "P", "In", "In", "P", "P", "In", "In", "P", "P", "In", "In", "P", "In", "In", "In", "In", "P", "P", "P", "P", "In", "In", "In", "In", "P", "P", "P", "P", "In", "In", "In", "In", "P", "P", "P", "P", "In", "In", "In", "In", "P", "P", "P", "P", "In", "In", "In", "In", "P", "P", "P", "P", "In", "In", "In", "In", "P", "P", "P", "P", "In", "In", "P", "P", "In", "In", "P", "P", "P", "P", "In", "P", "In", "P", "In", "In", "Pd", "Pd", "Pd", "Pd", "Pd", "Pd", "Pd", "Pd", "In", "In", "Pd", "Pd", "Pd", "Pd", "Pd", "Pd", "In", "Pd", "In", "Pd", "Pd", "P", "Pd", "P", "P", "Pd", "Pd", "Pd", "Pd", "Pd", "Pd", "Pd", "Pd", "Pd", "Pd", "Pd", "Pd", "Pd", "P", "P", "Pd", "Pd", "Pd", "Pd", "Pd", "Pd", "Pd", "Pd", "Pd", "Pd", "Pd", "Pd", "Pd", "Pd", "Pd", "Pd", "Pd", "Pd", "Pd", "Pd", "Pd", "Pd", "Pd", "Pd", "Pd", "Pd", "Pd", "Pd", "Pd", "Pd"], "cartesian_positions_angstrom": [[-6.434, -9.578, -18.012], [-8.906, -1.627, -18.022], [-10.267, -8.485, -17.312], [-1.813, -3.547, -17.403], [-3.566, -1.426, -17.383], [-4.646, -3.889, -17.226], [-11.227, -11.115, -17.168], [-6.849, -2.165, -17.112], [-2.835, -6.049, -16.849], [-5.48, -6.357, -16.966], [-7.714, -7.696, -17.25], [-8.427, -10.464, -17.106], [-7.615, -4.714, -17.045], [-5.627, -11.574, -16.914], [-4.563, -8.91, -16.894], [-5.346, -0.573, -16.34], [-9.462, -5.045, -15.789], [-8.016, -0.752, -15.013], [-6.245, -7.718, -15.291], [-2.122, -2.06, -15.176], [-8.503, -8.725, -14.795], [-4.955, -2.364, -14.911], [-4.48, -5.068, -14.694], [-10.858, -10.233, -14.523], [-5.637, -9.969, -14.468], [-7.724, -6.011, -14.482], [-3.795, -7.78, -14.548], [-8.123, -11.594, -14.504], [-7.383, -3.236, -14.274], [-9.876, -4.369, -13.518], [-6.111, -0.749, -12.842], [-7.522, -9.89, -13.119], [-0.913, -0.376, -12.794], [-9.925, -7.169, -13.108], [-3.234, -1.902, -12.757], [-4.529, -8.854, -12.16], [-7.402, -5.316, -11.808], [-5.451, -3.616, -12.295], [-4.017, -6.128, -12.153], [-3.088, -3.978, -11.732], [-9.904, -10.727, -11.38], [-4.351, -0.644, -11.115], [-9.936, -5.605, -10.8], [-8.35, -8.921, -11.165], [-12.103, -11.137, -10.718], [-2.1, -0.657, -10.456], [-6.062, -7.304, -10.411], [-6.127, -9.869, -9.76], [-3.791, -6.879, -9.808], [-6.377, -3.172, -9.736], [-8.352, -7.014, -9.724], [-8.331, -1.4, -9.456], [-10.582, -8.892, -9.402], [-2.021, -3.187, -9.373], [-4.274, -1.633, -9.17], [-6.269, -4.398, -7.395], [-4.195, -5.908, -7.397], [-8.284, -5.951, -7.331], [-10.474, -10.3, -7.284], [-6.26, -10.366, -7.265], [-8.347, -0.055, -7.295], [-8.392, -11.751, -7.243], [-2.051, -4.494, -7.222], [-6.262, -2.952, -5.218], [-2.087, -2.952, -5.218], [-6.262, -8.855, -5.218], [-10.436, -8.855, -5.218], [-8.349, -7.38, -5.218], [-4.174, -7.38, -5.218], [-4.174, -1.476, -5.218], [-8.349, -1.476, -5.218], [-4.174, 0.0, -3.131], [0.0, 0.0, -3.131], [-4.174, -5.904, -3.131], [-8.349, -5.904, -3.131], [-6.262, -4.428, -3.131], [-2.087, -4.428, -3.131], [-6.262, -10.331, -3.131], [-10.436, -10.331, -3.131], [-6.262, -8.855, -1.044], [-10.436, -8.855, -1.044], [-2.087, -2.952, -1.044], [-6.262, -2.952, -1.044], [-4.174, -1.476, -1.044], [-8.349, -1.476, -1.044], [-4.174, -7.38, -1.044], [-8.349, -7.38, -1.044], [-4.174, -5.904, 1.044], [-8.349, -5.904, 1.044], [0.0, 0.0, 1.044], [-4.174, 0.0, 1.044], [-6.262, -10.331, 1.044], [-10.436, -10.331, 1.044], [-2.087, -4.428, 1.044], [-6.262, -4.428, 1.044], [-2.087, -2.952, 3.131], [-6.262, -2.952, 3.131], [-10.436, -8.855, 3.131], [-6.262, -8.855, 3.131], [-4.174, -7.38, 3.131], [-8.349, -7.38, 3.131], [-8.349, -1.476, 3.131], [-4.174, -1.476, 3.131], [0.0, 0.0, 5.218], [-4.174, 0.0, 5.218], [-8.349, -5.904, 5.218], [-4.174, -5.904, 5.218], [-2.087, -4.428, 5.218], [-6.262, -4.428, 5.218], [-10.436, -10.331, 5.218], [-6.262, -10.331, 5.218], [-10.418, -8.743, 7.203], [-6.254, -8.744, 7.27], [-8.382, -1.622, 7.167], [-4.193, -1.532, 7.248], [-6.256, -3.039, 7.294], [-2.149, -3.073, 7.334], [-4.156, -7.269, 7.366], [-8.342, -7.268, 7.4], [-2.164, -4.272, 9.626], [-10.504, -9.711, 9.579], [-8.441, -1.08, 9.587], [-6.278, -3.925, 9.713], [-4.276, -0.926, 9.7], [-6.313, -9.636, 9.74], [-3.808, -6.439, 9.871], [-8.313, -6.672, 9.992], [-4.175, -3.52, 10.645], [-4.198, -9.161, 10.441], [-8.44, -10.075, 10.468], [-8.406, -3.903, 10.62], [-10.782, -11.509, 10.979], [-6.231, -11.599, 10.846], [-6.086, -5.713, 11.175], [-10.144, -8.123, 11.397], [-6.368, -2.608, 12.335], [-2.471, -2.613, 12.772], [-6.483, -8.674, 11.939], [-8.632, -1.302, 12.162], [-4.39, -0.8, 12.32], [-4.152, -7.201, 12.637], [-2.161, -5.264, 11.971], [-8.149, -6.683, 12.805], [-4.204, -9.954, 13.002], [-4.598, -4.324, 13.274], [-8.694, -9.948, 13.212], [-8.484, -3.954, 13.509], [-6.73, -0.198, 13.722], [-5.995, -6.156, 13.624], [-2.182, 0.197, 13.576], [-10.325, -7.02, 13.619], [-8.611, -3.74, 15.883], [-5.914, -8.028, 14.937], [-8.96, -1.649, 14.963], [-4.464, -0.757, 15.21], [-3.177, -3.097, 15.337], [-3.234, -7.975, 15.295], [-8.8, -7.855, 15.279], [-6.303, -2.866, 15.195], [-4.58, -5.594, 15.567], [-4.529, -10.621, 15.525], [-10.13, -10.208, 15.556], [-7.278, -5.6, 15.478], [-7.353, -10.112, 15.571], [-10.189, -5.449, 15.309], [-6.983, -0.522, 16.033], [-2.275, -0.385, 15.959], [-7.245, -3.9, 17.718], [-1.733, -3.903, 17.648], [-8.719, -6.276, 17.73], [-4.528, -3.916, 17.689], [-3.132, -6.283, 17.773], [-10.115, -8.559, 17.744], [-5.89, -6.287, 17.833], [-4.543, -8.598, 17.682], [-11.485, -10.914, 17.912], [-7.302, -8.533, 17.698], [-5.922, -10.933, 17.848], [-8.66, -1.492, 17.674], [-8.722, -10.936, 17.772], [-3.142, -1.571, 17.676], [-5.856, -1.528, 17.696], [-8.602, -4.69, 19.961], [-3.133, -4.64, 19.992], [-10.045, -6.988, 20.152], [-5.876, -4.698, 20.104], [-4.458, -6.981, 20.172], [-11.488, -9.286, 20.156], [-7.28, -7.05, 20.073], [-5.875, -9.309, 20.114], [-0.304, 0.081, 20.23], [-8.705, -9.339, 19.983], [-3.206, 0.013, 19.929], [-1.764, -2.287, 20.012], [-5.887, 0.112, 20.092], [-4.569, -2.308, 19.957], [-7.25, -2.257, 20.026]]}, "structure_relaxed_in_r2scan": {"lattice_angstrom": [[-8.349, 0.0, 0.0], [-4.174, -11.807, 0.0], [0.254, -1.41, 39.673]], "species": ["P", "P", "In", "Pd", "Pd", "Pd", "Pd", "Pd", "Pd", "Pd", "Pd", "Pd", "Pd", "Pd", "Pd", "P", "P", "Pd", "P", "In", "Pd", "Pd", "In", "In", "Pd", "Pd", "Pd", "Pd", "In", "Pd", "Pd", "P", "In", "In", "Pd", "In", "In", "Pd", "Pd", "P", "P", "P", "Pd", "Pd", "Pd", "Pd", "Pd", "In", "P", "In", "P", "P", "In", "In", "P", "P", "In", "In", "P", "P", "In", "In", "P", "In", "In", "In", "In", "P", "P", "P", "P", "In", "In", "In", "In", "P", "P", "P", "P", "In", "In", "In", "In", "P", "P", "P", "P", "In", "In", "In", "In", "P", "P", "P", "P", "In", "In", "In", "In", "P", "P", "P", "P", "In", "In", "In", "In", "P", "P", "P", "P", "In", "In", "P", "P", "In", "In", "P", "P", "P", "P", "In", "P", "In", "P", "In", "In", "Pd", "Pd", "Pd", "Pd", "Pd", "Pd", "Pd", "Pd", "In", "In", "Pd", "Pd", "Pd", "Pd", "Pd", "Pd", "In", "Pd", "In", "Pd", "Pd", "P", "Pd", "P", "P", "Pd", "Pd", "Pd", "Pd", "Pd", "Pd", "Pd", "Pd", "Pd", "Pd", "Pd", "Pd", "Pd", "P", "P", "Pd", "Pd", "Pd", "Pd", "Pd", "Pd", "Pd", "Pd", "Pd", "Pd", "Pd", "Pd", "Pd", "Pd", "Pd", "Pd", "Pd", "Pd", "Pd", "Pd", "Pd", "Pd", "Pd", "Pd", "Pd", "Pd", "Pd", "Pd", "Pd", "Pd"], "cartesian_positions_angstrom": [[-6.472, -9.523, -18.036], [-8.944, -1.634, -18.058], [-10.287, -8.483, -17.362], [-1.808, -3.554, -17.388], [-3.606, -1.425, -17.425], [-4.671, -3.889, -17.275], [-11.227, -11.079, -17.172], [-6.853, -2.099, -17.155], [-2.822, -6.038, -16.846], [-5.473, -6.371, -16.981], [-7.762, -7.629, -17.231], [-8.413, -10.434, -17.081], [-7.543, -4.646, -17.045], [-5.626, -11.583, -16.959], [-4.589, -8.93, -16.897], [-5.344, -0.544, -16.34], [-9.391, -5.076, -15.837], [-8.017, -0.73, -15.044], [-6.214, -7.74, -15.309], [-2.131, -2.019, -15.196], [-8.444, -8.754, -14.751], [-4.967, -2.37, -14.931], [-4.51, -5.063, -14.723], [-10.834, -10.21, -14.489], [-5.588, -10.009, -14.489], [-7.697, -6.046, -14.519], [-3.803, -7.754, -14.574], [-8.151, -11.6, -14.49], [-7.391, -3.194, -14.2], [-9.867, -4.391, -13.57], [-6.136, -0.747, -12.836], [-7.433, -9.945, -13.082], [-0.863, -0.38, -12.789], [-9.924, -7.19, -13.13], [-3.235, -1.896, -12.767], [-4.596, -8.826, -12.164], [-7.44, -5.316, -11.804], [-5.461, -3.62, -12.271], [-4.028, -6.141, -12.18], [-3.079, -3.971, -11.764], [-9.885, -10.73, -11.365], [-4.356, -0.638, -11.116], [-9.98, -5.601, -10.844], [-8.325, -8.915, -11.196], [-12.093, -11.079, -10.718], [-2.074, -0.678, -10.479], [-6.07, -7.228, -10.333], [-6.088, -9.835, -9.761], [-3.742, -6.879, -9.83], [-6.421, -3.168, -9.728], [-8.388, -7.008, -9.721], [-8.34, -1.384, -9.456], [-10.57, -8.913, -9.412], [-2.037, -3.2, -9.394], [-4.315, -1.646, -9.178], [-6.271, -4.404, -7.392], [-4.197, -5.918, -7.411], [-8.289, -5.951, -7.334], [-10.477, -10.306, -7.276], [-6.274, -10.375, -7.272], [-8.356, -0.056, -7.293], [-8.404, -11.768, -7.253], [-2.059, -4.489, -7.219], [-6.262, -2.952, -5.218], [-2.087, -2.952, -5.218], [-6.262, -8.855, -5.218], [-10.436, -8.855, -5.218], [-8.349, -7.38, -5.218], [-4.174, -7.38, -5.218], [-4.174, -1.476, -5.218], [-8.349, -1.476, -5.218], [-4.174, 0.0, -3.131], [0.0, 0.0, -3.131], [-4.174, -5.904, -3.131], [-8.349, -5.904, -3.131], [-6.262, -4.428, -3.131], [-2.087, -4.428, -3.131], [-6.262, -10.331, -3.131], [-10.436, -10.331, -3.131], [-6.262, -8.855, -1.044], [-10.436, -8.855, -1.044], [-2.087, -2.952, -1.044], [-6.262, -2.952, -1.044], [-4.174, -1.476, -1.044], [-8.349, -1.476, -1.044], [-4.174, -7.38, -1.044], [-8.349, -7.38, -1.044], [-4.174, -5.904, 1.044], [-8.349, -5.904, 1.044], [0.0, 0.0, 1.044], [-4.174, 0.0, 1.044], [-6.262, -10.331, 1.044], [-10.436, -10.331, 1.044], [-2.087, -4.428, 1.044], [-6.262, -4.428, 1.044], [-2.087, -2.952, 3.131], [-6.262, -2.952, 3.131], [-10.436, -8.855, 3.131], [-6.262, -8.855, 3.131], [-4.174, -7.38, 3.131], [-8.349, -7.38, 3.131], [-8.349, -1.476, 3.131], [-4.174, -1.476, 3.131], [0.0, 0.0, 5.218], [-4.174, 0.0, 5.218], [-8.349, -5.904, 5.218], [-4.174, -5.904, 5.218], [-2.087, -4.428, 5.218], [-6.262, -4.428, 5.218], [-10.436, -10.331, 5.218], [-6.262, -10.331, 5.218], [-10.416, -8.743, 7.199], [-6.26, -8.749, 7.279], [-8.378, -1.622, 7.179], [-4.189, -1.533, 7.262], [-6.252, -3.026, 7.285], [-2.147, -3.079, 7.346], [-4.162, -7.28, 7.354], [-8.34, -7.266, 7.406], [-2.105, -4.392, 9.581], [-10.497, -9.687, 9.571], [-8.447, -1.106, 9.609], [-6.258, -3.955, 9.695], [-4.244, -0.965, 9.725], [-6.346, -9.636, 9.755], [-3.794, -6.422, 9.826], [-8.377, -6.534, 9.95], [-4.147, -3.581, 10.642], [-4.212, -9.109, 10.41], [-8.455, -10.166, 10.476], [-8.376, -3.816, 10.626], [-10.873, -11.451, 11.024], [-6.191, -11.585, 10.878], [-6.073, -5.733, 11.149], [-10.126, -8.11, 11.37], [-6.332, -2.604, 12.293], [-2.512, -2.598, 12.742], [-6.493, -8.635, 11.905], [-8.632, -1.351, 12.203], [-4.42, -0.746, 12.321], [-4.124, -7.217, 12.63], [-2.191, -5.244, 12.026], [-8.16, -6.646, 12.793], [-4.232, -9.977, 12.994], [-4.637, -4.359, 13.282], [-8.688, -9.93, 13.233], [-8.488, -3.941, 13.513], [-6.756, -0.26, 13.751], [-6.006, -6.208, 13.589], [-2.186, 0.174, 13.584], [-10.311, -7.028, 13.608], [-8.582, -3.796, 15.856], [-5.898, -8.046, 14.911], [-8.997, -1.673, 14.998], [-4.462, -0.772, 15.195], [-3.236, -3.128, 15.306], [-3.221, -7.968, 15.3], [-8.8, -7.866, 15.267], [-6.309, -2.873, 15.208], [-4.581, -5.611, 15.582], [-4.547, -10.628, 15.539], [-10.145, -10.223, 15.548], [-7.251, -5.631, 15.484], [-7.367, -10.116, 15.58], [-10.186, -5.463, 15.318], [-6.992, -0.478, 16.062], [-2.3, -0.357, 15.966], [-7.255, -3.899, 17.71], [-1.715, -3.899, 17.61], [-8.718, -6.284, 17.74], [-4.528, -3.918, 17.692], [-3.13, -6.275, 17.791], [-10.119, -8.554, 17.729], [-5.89, -6.28, 17.873], [-4.551, -8.588, 17.657], [-11.488, -10.902, 17.933], [-7.308, -8.529, 17.694], [-5.936, -10.932, 17.851], [-8.638, -1.474, 17.7], [-8.726, -10.95, 17.776], [-3.122, -1.574, 17.658], [-5.855, -1.52, 17.68], [-8.619, -4.657, 19.944], [-3.111, -4.61, 19.997], [-10.045, -6.968, 20.164], [-5.882, -4.678, 20.112], [-4.45, -6.961, 20.186], [-11.49, -9.27, 20.155], [-7.302, -7.011, 20.102], [-5.884, -9.276, 20.102], [-0.317, 0.1, 20.252], [-8.688, -9.327, 19.976], [-3.193, 0.02, 19.955], [-1.745, -2.274, 19.991], [-5.88, 0.118, 20.098], [-4.555, -2.293, 19.929], [-7.243, -2.247, 20.031]]}}], "notes_on_the_results": {"notes": ["in cell 2 the two interfaces together are rich in the semiconductor's anions, as the search could choose among a face's endings and add atoms; a real contact with fewer to draw on could have another barrier", "in all of its cells the two crystals have mixed, so the interface isn't abrupt: the barrier there is that of the mixed layer found, and not of the contact's own crystal and face, and the interface energy includes the heat of that reaction, as far as this thin cell and short search let it go", "the search could add or remove atoms at the chemical potentials given, as if from a reservoir, and the interface energy includes what that gained; had the two crystals been their only source, with pure elements left over, the same cells would give −1.89 J/m², or less if those elements reacted in turn"]}, "run_times": ["structure search with the learned potential PET-MAD, 8 runs (89 to 202 atoms): 469 to 1,342 s each on 16 vCPUs (AMD EPYC, Intel Xeon).", "r²SCAN relaxation in our DFT code, 4 runs (99 to 197 atoms): 142 to 496 s each on 16 vCPUs (AMD EPYC).", "r²SCAN single point in our DFT code (184 atoms): 262 s on 60 vCPUs (AMD EPYC).", "r²SCAN single point in our DFT code, 2 runs (99 to 148 atoms): 188 to 310 s each on 16 vCPUs (AMD EPYC).", "r²SCAN single point in our DFT code (197 atoms): 257 s on 60 vCPUs (AMD EPYC)."]}